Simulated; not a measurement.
{"material": "amorphous Sb₂₂Ge₁₉Te₅₉", "family": "selector and phase-change alloys", "design": {"base": "Te", "second": "Sb", "second_percent": 22, "third": "Ge", "third_percent": 19, "fourth": null, "fourth_percent": 0}, "nominal_atomic_percent": {"Ge": 19.0, "Sb": 22.0, "Te": 59.0}, "method": "One cell of this glass, which learned potentials quenched from the melt and DFT then relaxed. One cell's values scatter about the glass's. The melts were cooled under a load, which was chosen to bring six trial glasses near their measured densities. So fast a quench leaves more disorder than a real glass has, and the composition may really crystallise or unmix. VASP then calculated the cells in r²SCAN+rVV10 at one k-point, without spin. A cell counts as relaxed if no force is over 0.15 eV/Å. A learned potential proposes how the ions follow a strain or a field, and directions in which it slides are pinned. That can leave one cell's modulus a fifth too high. The moduli are Voigt's averages, an upper bound. Neighbours are counted within 0.4 Å of the sum of their covalent radii but not across four-membered rings, and their means are over the atoms. The mean bond length averages each kind of bond's median. The formation energy is from the elements' crystals and molecules, whose runs had their own cutoff and k-meshes, with no correction. The electrons' responses are plain r²SCAN's. The spectrum is of independent electrons on a finer mesh, with the empty bands raised by HSE06's shift. Tauc's line is fitted where α is 100,000 to 400,000 per cm. The index is at 1550 nm, from that spectrum alone. The index leaves out the defects' absorption, below the Tauc gap or under 0.25 eV in r²SCAN. A nearly gapless cell's index can be a fifth from the others'.", "check_against_measurements": {"summary": "Against measurements on chalcogenide films and glasses, this method's mean error, and its root-mean-square error in a change, were: density 3% low and 4% (32 cases, and 1 with no value); Young's modulus 14% low and 20% (32 cases); index 7% high and 11% (18 cases); dielectric constant κ 4% high and 24% (8 cases, and 2 with no value); Tauc gap 22% low and 29% (27 cases). Over amorphous materials of all sorts, they were 1% high and 2% for 50 bond lengths, and 1% high and 13% for 53 coordination numbers. Between like materials the Tauc gap did no better than predicting no change. There were too few cases to judge dielectric constant κ. No formation energy or thermal conductivity was compared.", "properties": {"density": {"bar": "met", "least_change_taken_as_resolved": "10%"}, "Young's modulus": {"bar": "missed, with an error in a change of 20%, against a bar of 13% and 44% for predicting no change", "least_change_taken_as_resolved": "22%"}, "refractive index": {"bar": "missed, with an error in a change of 11%, against a bar of 3.5% and 22% for predicting no change", "least_change_taken_as_resolved": "13%"}, "mean bond length": {"bar": "missed, with an error in a change of 2.7% among films, against a bar of 2% and 22% for predicting no change", "least_change_taken_as_resolved": "4%"}, "mean coordination number": {"bar": "missed, with an error in a change of 13% (15% among films), against a bar of 10% and 69% for predicting no change", "least_change_taken_as_resolved": "17%"}}, "failed": {"Tauc gap, between like materials": "an error in a change of 29%, against a bar of 9% and 24% for predicting no change"}}, "atoms_in_the_cell": {"Ge": 19, "Sb": 22, "Te": 59}, "density_g_per_cm3": 5.845, "youngs_modulus_gpa": 24.092, "mean_coordination": 2.84, "mean_bond_length_angstrom": 2.859, "formation_energy_ev_per_atom": 0.022, "refractive_index": 5.354, "tauc_gap_ev": 0.55, "bulk_modulus_gpa": 21.44, "shear_modulus_gpa": 9.176, "electronic_dielectric_constant": 21.775, "hse06_gap_between_levels_at_gamma_ev": 0.736, "failures": [], "structure_from_the_learned_potential": {"cubic_cell_side_angstrom": 14.739, "positions_angstrom": {"Ge": [[1.184, 5.992, 5.924], [12.781, 5.249, 3.325], [12.968, 7.181, 10.19], [9.942, 4.177, 9.214], [2.914, 14.297, 5.168], [9.344, 1.616, 0.69], [10.931, 3.357, 1.653], [1.003, 0.565, 1.662], [11.464, 9.637, 14.232], [6.86, 13.254, 13.543], [9.005, 10.608, 10.968], [3.46, 3.474, 3.313], [1.887, 0.764, 8.838], [12.008, 11.63, 4.595], [7.152, 1.902, 7.664], [8.88, 12.354, 0.032], [0.859, 1.558, 12.494], [4.661, 5.768, 13.337], [4.939, 12.594, 8.761]], "Sb": [[10.908, 2.698, 5.988], [0.902, 11.107, 9.729], [10.635, 5.574, 13.977], [9.448, 11.186, 7.46], [13.207, 13.331, 7.994], [7.455, 8.494, 14.133], [2.665, 9.926, 6.181], [6.21, 10.407, 3.12], [12.688, 8.803, 6.885], [3.654, 13.769, 12.522], [5.463, 6.287, 2.273], [14.133, 12.534, 13.756], [6.746, 14.664, 2.689], [5.369, 6.784, 6.207], [14.337, 6.914, 14.507], [0.663, 13.861, 11.462], [3.52, 8.008, 9.82], [7.936, 1.697, 11.559], [0.606, 11.476, 2.847], [5.954, 4.925, 9.923], [2.281, 9.306, 13.873], [13.243, 2.754, 9.523]], "Te": [[2.272, 12.655, 7.71], [12.805, 5.203, 12.121], [11.943, 7.104, 1.39], [0.85, 8.482, 8.538], [11.878, 10.733, 9.082], [14.27, 11.023, 5.787], [13.922, 9.224, 12.855], [6.744, 1.94, 0.668], [1.852, 12.497, 0.403], [3.539, 11.515, 3.945], [13.546, 2.434, 13.864], [12.494, 11.738, 1.989], [2.167, 6.791, 12.383], [13.454, 5.335, 8.148], [8.134, 12.701, 9.524], [6.634, 10.786, 12.418], [11.985, 1.805, 3.574], [5.672, 14.086, 6.429], [8.885, 10.072, 1.436], [10.792, 11.97, 12.99], [3.028, 1.598, 13.946], [10.616, 5.449, 5.154], [3.179, 7.406, 4.536], [5.134, 9.446, 7.565], [0.236, 14.191, 4.055], [7.774, 4.725, 7.645], [10.629, 7.006, 8.609], [3.532, 5.425, 8.41], [9.559, 14.012, 2.037], [5.473, 12.718, 1.063], [9.43, 1.282, 9.147], [6.075, 7.381, 11.358], [7.313, 7.92, 4.253], [0.17, 3.344, 1.855], [10.083, 8.002, 12.495], [7.325, 5.465, 0.217], [4.803, 8.821, 0.695], [4.578, 0.222, 10.148], [7.466, 12.19, 5.142], [4.584, 3.346, 12.038], [10.584, 9.45, 4.983], [10.168, 0.948, 13.036], [11.026, 13.629, 6.109], [1.212, 3.186, 10.475], [8.605, 4.478, 11.594], [3.345, 10.892, 11.138], [3.696, 0.894, 2.841], [8.344, 8.705, 8.717], [14.201, 1.393, 7.237], [3.477, 1.778, 6.916], [3.204, 4.872, 1.099], [13.058, 0.014, 0.518], [12.621, 14.449, 10.582], [5.675, 4.136, 4.426], [8.406, 1.691, 5.309], [1.149, 3.513, 4.568], [9.101, 4.904, 2.863], [14.117, 7.347, 4.453], [1.151, 8.448, 1.652]]}}, "structure_relaxed_by_dft": {"cubic_cell_side_angstrom": 14.875, "positions_angstrom": {"Ge": [[1.107, 6.195, 6.557], [12.86, 5.305, 3.245], [13.164, 7.048, 10.082], [9.96, 4.043, 9.615], [3.04, 14.3, 5.064], [9.76, 1.474, 0.72], [11.36, 3.254, 1.635], [1.144, 0.696, 1.591], [11.395, 9.637, 14.254], [7.018, 13.566, 13.705], [8.915, 10.702, 11.105], [3.609, 3.484, 3.811], [1.936, 0.877, 8.865], [12.238, 11.599, 4.464], [7.154, 2.028, 7.713], [9.001, 12.502, 14.872], [0.896, 1.721, 12.53], [4.387, 6.005, 13.616], [5.121, 12.728, 8.853]], "Sb": [[11.242, 2.913, 6.092], [0.951, 11.463, 9.795], [10.569, 5.564, 14.069], [9.564, 11.133, 7.416], [13.345, 13.116, 8.077], [7.272, 8.668, 14.145], [2.811, 10.159, 6.333], [6.268, 10.758, 2.84], [12.835, 8.824, 6.8], [3.701, 13.92, 12.517], [5.384, 6.649, 2.386], [14.386, 12.798, 13.629], [7.033, 0.067, 2.848], [5.453, 7.031, 6.314], [14.254, 6.899, 14.408], [0.954, 14.11, 11.488], [3.416, 8.163, 9.931], [7.756, 1.64, 12.064], [0.648, 11.421, 2.67], [5.906, 4.834, 10.017], [2.028, 9.382, 13.863], [13.302, 2.312, 9.597]], "Te": [[2.361, 12.919, 7.79], [12.63, 5.143, 12.064], [11.971, 7.193, 1.33], [0.863, 8.703, 8.435], [11.878, 10.724, 9.087], [14.508, 11.035, 5.666], [13.839, 9.276, 12.852], [7.192, 2.109, 0.79], [1.876, 12.44, 0.235], [3.601, 11.797, 3.978], [13.52, 2.44, 13.588], [12.72, 11.651, 1.875], [1.917, 6.864, 12.316], [13.645, 5.183, 8.121], [8.242, 12.695, 9.459], [6.571, 11.189, 12.544], [12.363, 1.808, 3.738], [5.9, 14.114, 6.499], [8.876, 10.164, 1.339], [10.786, 11.988, 12.991], [2.963, 1.819, 14.165], [10.565, 5.495, 4.851], [3.138, 7.575, 4.786], [5.246, 9.67, 7.777], [0.422, 14.206, 3.829], [7.842, 4.822, 7.903], [10.921, 6.915, 8.378], [3.523, 5.665, 8.52], [9.784, 14.037, 2.129], [5.584, 13.173, 1.123], [9.138, 1.347, 9.514], [5.875, 7.307, 11.522], [7.212, 8.028, 4.088], [0.248, 3.215, 2.453], [9.936, 7.96, 12.586], [7.196, 5.914, 0.289], [4.663, 9.142, 0.731], [4.813, 0.332, 10.194], [7.558, 12.382, 5.037], [4.589, 3.461, 12.545], [10.764, 9.463, 4.847], [10.22, 0.779, 13.117], [11.31, 13.592, 5.965], [1.075, 3.24, 10.427], [8.46, 4.462, 11.897], [3.398, 11.174, 11.276], [3.998, 1.023, 2.984], [8.571, 8.642, 8.634], [14.419, 1.108, 7.287], [3.635, 2.321, 7.289], [2.577, 4.743, 1.775], [13.472, 0.15, 0.357], [12.678, 14.422, 10.573], [5.855, 4.434, 4.597], [8.812, 1.574, 5.635], [1.619, 3.343, 5.55], [9.177, 4.293, 2.805], [14.317, 7.185, 4.577], [0.995, 8.407, 1.461]]}}, "run_times": ["melt and quench on a learned NEP in LAMMPS, and an anneal on PET-MAD-S 1.6, 6 runs (100 atoms): 1,496 to 1,924 s each on 4 vCPUs (AMD EPYC).", "r²SCAN+rVV10 relaxation in VASP, 5 runs (100 atoms): 778 to 1,723 s each on 16 vCPUs (AMD EPYC, Intel Xeon).", "r²SCAN response to a field in VASP, 3 runs (100 atoms): 4,494 to 11,606 s each on 16 vCPUs (AMD EPYC, Intel Xeon).", "r²SCAN+rVV10 elastic constants in VASP, 5 runs (100 atoms): 714 to 1,560 s each on 16 vCPUs (AMD EPYC, Intel Xeon).", "HSE06 levels in VASP, 3 runs (100 atoms): 137 to 211 s each on 16 vCPUs (AMD EPYC, Intel Xeon).", "r²SCAN optical spectrum in VASP, 3 runs (100 atoms): 441 to 607 s each on 16 vCPUs (AMD EPYC, Intel Xeon).", "r²SCAN+rVV10 force constants in VASP (100 atoms): 509 s on 16 vCPUs (Intel Xeon)."]}